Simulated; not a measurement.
{"formula": "C28H37N3O9", "space_group": "P1", "property": "relaxed structure and formation energy", "method": {"name": "r²SCAN+rVV10", "program": "dft", "known_error": "On molecular and organic crystals with hydrogen in our tests, none with a Hubbard U, it put 14 formation energies 0.1 eV per atom below their measured enthalpies, and made volumes 5% too small, on average. Its competing phases and elements may have used any of our builds. Put on one zero, their energies agreed within 0.13 meV per atom in nine of ten, but about one magnetic run in fifty ended in another state."}, "notes": ["The hull is built from a list of measured and predicted phases of these elements, in the same method. Most of those were relaxed by a learned potential and then loosely by DFT, which in a few left the potential's cell as it was.", "The formation energy leaves out zero-point energy, which matters with so much hydrogen, and in our tests those of compounds rich in N–H bonds lay 0.06 to 0.19 eV per atom below their measured enthalpies.", "The cohesive energy is relative to free atoms, and not to free molecules.", "An organic compound can lie far above the hull and still keep, since its bonds change only over high barriers.", "The groups are judged by their atoms' distances, and leave out bonds to metals.", "A label such as C1 counts that element's sites, in the structure's order.", "The formation energy is relative to graphite, H₂ molecules, O₂ molecules and N₂ molecules.", "Our list of phases has no other structure of this formula, so none was compared.", "In a crystal of molecules, the gap in r²SCAN+rVV10 was typically 35 to 45% narrower than by G₀W₀ in our tests."], "values": {"formation_energy_eV_per_atom": -0.313, "energy_above_hull_meV_per_atom": 162, "cohesive_energy_eV_per_atom": 4.76, "band_gap_eV": 2.19, "gap_is_direct": false, "least_direct_gap_eV": 2.2, "density_g_per_cm3": 1.47, "volume_Å3_per_atom": 8.24, "magnetic_order": "none", "covalent_groups_of_non_metals_per_formula_unit": {"C26H31N3O8": 1, "C2H6O": 1}, "dimensions_of_bonding": 0, "is_polar": true, "nearest_neighbours_Å": {"H–O": 0.97, "H–N": 1.01, "C–H": 1.08, "C–O": 1.22, "C–N": 1.34, "C–C": 1.38}, "neighbours": {"C1, C13, C17, C18 and C24": "3 H at 1.09 Å and 1 C at 1.50 to 1.52 Å", "C2, C10 and C11": "3 C at 1.39 to 1.50 Å", "C3, C4, C5, C6, C8, C26 and C28": "1 H at 1.08 Å and 2 C at 1.38 to 1.41 Å (C–C–C 118 to 122°)", "C7": "1 N at 1.38 Å and 2 C at 1.40 and 1.41 Å", "C9 and C27": "1 O at 1.23 to 1.34 Å and 2 C at 1.40 to 1.50 Å", "C12 and C20": "2 H at 1.09 to 1.10 Å (106 to 109° apart), 1 O at 1.43 to 1.44 Å and 1 C at 1.51 to 1.52 Å (O–C–C 108 to 112°)", "C14 and C15": "1 H at 1.09 Å, 1 N at 1.44 to 1.46 Å and 2 C at 1.55 to 1.56 Å", "C16": "2 O at 1.24 and 1.32 Å (122° apart) and 1 C at 1.46 Å", "C19 and C23": "1 O at 1.42 Å and 3 C at 1.51 to 1.56 Å", "C21": "1 N at 1.45 Å and 3 C (2 at 1.55 and 1 at 1.56 Å)", "C22": "1 H at 1.09 Å, 1 O at 1.46 Å and 2 C at 1.51 and 1.56 Å", "C25": "2 O at 1.22 and 1.35 Å and 1 N at 1.34 Å", "H1, H2, H3, H4, H5, H6, H7, H8, H10, H11, H13, H14, H16, H19, H20, H21, H22, H23, H24, H25, H26, H27, H28, H30, H32, H34, H35, H36 and H37": "1 C at 1.08 to 1.10 Å", "H9 and H29": "1 N at 1.01 to 1.02 Å, facing 1 O at 2.03 to 2.20 Å (N–H···O 145 to 151°)", "H12": "1 N at 1.02 Å, facing 1 O at 1.91 Å (N–H···O 178°)", "H15": "1 O at 0.99 Å, facing 1 O at 1.62 Å (O–H···O 149°)", "H17": "1 N at 1.02 Å, facing 1 O at 2.33 Å (N–H···O 171°)", "H18": "1 O at 0.99 Å, facing 1 N at 1.77 Å (O–H···N 157°)", "H31 and H33": "1 O at 0.97 to 0.98 Å, facing 1 O at 1.77 to 1.90 Å (O–H···O 139 to 171°)", "O1, O5 and O9": "1 C at 1.22 to 1.24 Å", "O2, O3, O6 and O7": "1 H at 0.97 to 0.99 Å and 1 C at 1.34 to 1.43 Å", "O4 and O8": "2 C at 1.32 to 1.46 Å (110 to 117° apart)", "N1 and N3": "1 H at 1.01 to 1.02 Å and 2 C at 1.34 to 1.45 Å (C–N–C 114 to 123°)", "N2": "2 H at 1.02 Å (105° apart) and 1 C at 1.46 Å"}, "lowest_mixture_of_other_formulas": [{"formula": "C", "share_of_atoms": 0.331}, {"formula": "NH3·H2O", "space_group": "Pbca", "share_of_atoms": 0.273, "formation_energy_eV_per_atom": -0.675}, {"formula": "H2O", "space_group": "R-3", "share_of_atoms": 0.234, "formation_energy_eV_per_atom": -1.067, "structure_is_from": "the Materials Project"}, {"formula": "CH4", "space_group": "I-43m", "share_of_atoms": 0.162, "formation_energy_eV_per_atom": -0.258, "structure_is_from": "the Materials Project"}], "energy_above_that_mixture_meV_per_atom": 162}, "structure": {"cell": {"a": 7.338, "b": 7.738, "c": 11.845, "alpha": 78.87, "beta": 74.18, "gamma": 89.33}, "sites": [["C", "1a", 0, 0, 0], ["C", "1a", 0.0033, 0.3502, 0.3271], ["C", "1a", 0.1231, 0.0067, 0.3334], ["C", "1a", 0.1399, 0.2725, 0.6866], ["C", "1a", 0.1345, 0.3065, 0.2279], ["C", "1a", 0.1737, 0.4309, 0.6057], ["C", "1a", 0.2021, 0.1357, 0.2298], ["C", "1a", 0.2304, 0.1222, 0.6559], ["C", "1a", 0.2989, 0.4392, 0.4923], ["C", "1a", 0.3549, 0.1241, 0.5437], ["C", "1a", 0.3902, 0.2859, 0.4592], ["C", "1a", 0.4219, 0.3801, 0.8478], ["C", "1a", 0.4441, 0.9546, 0.52], ["C", "1a", 0.4602, 0.9543, 0.1384], ["C", "1a", 0.4878, 0.8582, 0.0313], ["C", "1a", 0.5127, 0.3055, 0.3368], ["C", "1a", 0.5817, 0.4079, 0.7328], ["C", "1a", 0.6305, 0.878, 0.7718], ["C", "1a", 0.6641, -0.0019, 0.1431], ["C", "1a", 0.6881, 0.1698, 0.1815], ["C", "1a", 0.7046, 0.8418, 0.9795], ["C", "1a", 0.7753, 0.8493, 0.842], ["C", "1a", 0.7885, 0.0005, 0.0137], ["C", "1a", 0.8238, 0.5871, 0.4324], ["C", "1a", 0.8583, 0.5853, 0.9375], ["C", "1a", 0.9318, 0.2217, 0.4307], ["C", "1a", 0.9468, 0.5353, 0.3217], ["C", "1a", 0.9919, 0.0508, 0.4311], ["H", "1a", 0.0372, 0.8994, 0.0671], ["H", "1a", 0.0506, 0.1281, 0.0076], ["H", "1a", 0.0444, 0.2672, 0.775], ["H", "1a", 0.0768, 0.9751, 0.9121], ["H", "1a", 0.108, 0.55, 0.6292], ["H", "1a", 0.1652, 0.8715, 0.339], ["H", "1a", 0.1854, 0.4066, 0.1476], ["H", "1a", 0.2055, -0.0012, 0.7205], ["H", "1a", 0.2448, 0.701, 0.093], ["H", "1a", 0.3021, 0.4613, 0.8371], ["H", "1a", 0.3678, 0.2425, 0.8705], ["H", "1a", 0.3916, 0.2084, 0.0662], ["H", "1a", 0.3976, 0.9057, 0.4516], ["H", "1a", 0.3972, 0.8602, 0.2206], ["H", "1a", 0.4297, 0.5814, 0.3453], ["H", "1a", 0.4056, 0.8543, 0.602], ["H", "1a", 0.427, 0.6074, 0.1254], ["H", "1a", 0.4377, 0.527, 0.9682], ["H", "1a", 0.4368, 0.9452, 0.9634], ["H", "1a", 0.5332, 0.3663, 0.6624], ["H", "1a", 0.5091, 0.7845, 0.8105], ["H", "1a", 0.5982, -0.0297, 0.4871], ["H", "1a", 0.5815, 1.0122, 0.7682], ["H", "1a", 0.6301, 0.5461, 0.7031], ["H", "1a", 0.6485, 0.2812, 0.1228], ["H", "1a", 0.7022, 0.3305, 0.7463], ["H", "1a", 0.6909, 0.5081, 0.4658], ["H", "1a", 0.6964, 0.8621, 0.6803], ["H", "1a", 0.7529, 0.62, 0.1113], ["H", "1a", 0.7927, 0.7257, 0.4137], ["H", "1a", 0.7942, 0.2552, 0.9426], ["H", "1a", 0.834, 0.1928, 0.1828], ["H", "1a", 0.8343, 0.8335, 0.2156], ["H", "1a", 0.8329, 0.2536, 0.5094], ["H", "1a", 0.8951, 0.5613, 0.5035], ["H", "1a", 0.8885, 0.951, 0.8027], ["H", "1a", 0.9383, -0.0512, 0.5102], ["O", "1a", 0.0023, 0.646, 0.2284], ["O", "1a", 0.3272, 0.5962, 0.417], ["O", "1a", 0.4835, 0.414, 0.946], ["O", "1a", 0.5677, 0.1565, 0.3018], ["O", "1a", 0.5612, 0.451, 0.269], ["O", "1a", 0.6997, 0.8504, 0.225], ["O", "1a", 0.7398, 0.1445, 0.9351], ["O", "1a", 0.8623, 0.6816, 0.8291], ["O", "1a", 0.9273, 0.4406, 0.9496], ["N", "1a", 0.337, 0.1005, 0.1317], ["N", "1a", 0.3862, 0.6882, 0.0586], ["N", "1a", 0.7739, 0.6738, 0.0236]], "relaxed_in": "r²SCAN+rVV10", "before_relaxation": {"source": "a measured one from the Crystallography Open Database", "space_group": "P1", "cell": {"a": 7.521, "b": 7.916, "c": 12.135, "alpha": 80.9, "beta": 72.3, "gamma": 87.5}, "sites": [["C", "1a", 0, 0, 0], ["C", "1a", 0.0008, 0.3709, 0.3274], ["C", "1a", 0.1215, 0.0331, 0.3309], ["C", "1a", 0.1279, 0.3183, 0.6778], ["C", "1a", 0.135, 0.3209, 0.2303], ["C", "1a", 0.1641, 0.4674, 0.5997], ["C", "1a", 0.2019, 0.1528, 0.2311], ["C", "1a", 0.219, 0.1687, 0.6481], ["C", "1a", 0.2925, 0.4683, 0.4889], ["C", "1a", 0.3475, 0.1625, 0.5385], ["C", "1a", 0.3841, 0.3154, 0.4562], ["C", "1a", 0.4097, 0.3923, 0.8491], ["C", "1a", 0.4425, 0.9931, 0.5162], ["C", "1a", 0.4658, 0.9664, 0.1394], ["C", "1a", 0.4987, 0.8683, 0.0335], ["C", "1a", 0.5099, 0.3258, 0.3355], ["C", "1a", 0.5684, 0.4088, 0.7389], ["C", "1a", 0.652, 0.8778, 0.7764], ["C", "1a", 0.6648, 0.011, 0.1416], ["C", "1a", 0.6825, 0.1806, 0.1808], ["C", "1a", 0.7135, 0.8471, 0.9817], ["C", "1a", 0.7871, 0.8414, 0.8475], ["C", "1a", 0.7913, 0.0038, 0.0151], ["C", "1a", 0.8172, 0.6148, 0.4311], ["C", "1a", 0.856, 0.5837, 0.9437], ["C", "1a", 0.9266, 0.2511, 0.4267], ["C", "1a", 0.9451, 0.5553, 0.3223], ["C", "1a", 0.9867, 0.0829, 0.4268], ["H", "1a", 0.0267, 0.9084, 0.0571], ["H", "1a", 0.0391, 0.1101, 0.0124], ["H", "1a", 0.0395, 0.3177, 0.7529], ["H", "1a", 0.0683, 0.9791, 0.9207], ["H", "1a", 0.102, 0.5698, 0.621], ["H", "1a", 0.1596, 0.9169, 0.3329], ["H", "1a", 0.1821, 0.4028, 0.1621], ["H", "1a", 0.1933, 0.0675, 0.7041], ["H", "1a", 0.2756, 0.7113, 0.0941], ["H", "1a", 0.3142, 0.4788, 0.8397], ["H", "1a", 0.3519, 0.2779, 0.8631], ["H", "1a", 0.3826, 0.1973, 0.0761], ["H", "1a", 0.4004, 0.9473, 0.4579], ["H", "1a", 0.4065, 0.885, 0.2121], ["H", "1a", 0.4083, 0.6095, 0.3553], ["H", "1a", 0.4106, 0.912, 0.5893], ["H", "1a", 0.4376, 0.6353, 0.1171], ["H", "1a", 0.4402, 0.5146, 0.9627], ["H", "1a", 0.4546, 0.9434, 0.9727], ["H", "1a", 0.5237, 0.3879, 0.6743], ["H", "1a", 0.5407, 0.8056, 0.8133], ["H", "1a", 0.5781, 0.0102, 0.4871], ["H", "1a", 0.6158, 0.9985, 0.773], ["H", "1a", 0.6214, 0.5243, 0.7218], ["H", "1a", 0.6475, 0.2757, 0.1279], ["H", "1a", 0.6645, 0.3248, 0.748], ["H", "1a", 0.7027, 0.5457, 0.4592], ["H", "1a", 0.7119, 0.8528, 0.6969], ["H", "1a", 0.7748, 0.6524, 0.1002], ["H", "1a", 0.7859, 0.7353, 0.4129], ["H", "1a", 0.7868, 0.2338, 0.9457], ["H", "1a", 0.813, 0.1987, 0.1787], ["H", "1a", 0.8179, 0.8605, 0.2095], ["H", "1a", 0.8363, 0.284, 0.4934], ["H", "1a", 0.88, 0.6018, 0.4918], ["H", "1a", 0.894, 0.9235, 0.8125], ["H", "1a", 0.9346, 0.0002, 0.4936], ["O", "1a", 0.0039, 0.6575, 0.2327], ["O", "1a", 0.3218, 0.6198, 0.4168], ["O", "1a", 0.4645, 0.4143, 0.9483], ["O", "1a", 0.5587, 0.1757, 0.2994], ["O", "1a", 0.5641, 0.4619, 0.2707], ["O", "1a", 0.7022, 0.87, 0.2216], ["O", "1a", 0.7443, 0.1417, 0.9376], ["O", "1a", 0.8591, 0.6686, 0.8378], ["O", "1a", 0.9158, 0.4386, 0.9568], ["N", "1a", 0.3383, 0.1095, 0.1333], ["N", "1a", 0.4002, 0.7041, 0.059], ["N", "1a", 0.7817, 0.6833, 0.0262]]}}, "measured": ["Measured at 200 K: a = 7.521 Å, b = 7.916 Å, c = 12.135 Å, α = 80.90°, β = 72.30° and γ = 87.50° (Journal of Organic Chemistry, 2012; COD 4027635). The relaxed volume is 6.7% smaller. In the measured cell, the relaxed fractional coordinates put every atom but H within 0.27 Å of its measured place, and every H within 0.45 Å. A measured place of H is often rough, above all where it was found with X-rays, which hardly see H and put it too near the atom that it is bonded to."], "notes_on_the_results": {"notes": ["DFT reaches this structure both by itself and after a learned potential has taken the relaxation's first steps. No distortion of lower symmetry was looked for, except any that an order of spins or orbitals brings, so the crystal may be unstable against one.", "Its volume ends 7% smaller than in the measured structure from which it began. The calculation leaves out thermal and zero-point expansion.", "The strongest bonds, judged by their lengths, form separate C₂₆H₃₁O₈N₃ and C₂H₆O groups, and the shortest contact between those is H–N at 1.77 Å. Between atoms other than H it is O–N at 2.71 Å.", "No moments survive from a start with parallel spins.", "The band gap is indirect, from the zone-boundary point k = (0, 0.5, 0.5) to Γ. The least direct gap lies at Γ. Here k is in the reciprocal axes of the conventional cell."]}, "run_times": {"relaxation_and_ground_state": ["The learned potential PET-MAD, first guess at the structure, which DFT may not use (77 atoms): 77 s on 4 vCPUs (AMD EPYC).", "r²SCAN+rVV10 single point, 2 runs (77 atoms, 18 k-points, spin-polarised): 27 to 36 s each on 16 vCPUs (AMD EPYC).", "r²SCAN+rVV10 relaxation, 4 runs (77 atoms): from 20 s (18 k-points, 2 steps) to 64 s (72 k-points, 2 steps) on 16 vCPUs (AMD EPYC), summing to 2.9 min.", "r²SCAN+rVV10 single point with band energies, 2 runs (77 atoms, 18 k-points): 32 s (bands at 29 k-points) and 60 s (bands at 81 k-points) on 16 vCPUs (AMD EPYC).", "Together these used 92 vCPU-minutes."]}}